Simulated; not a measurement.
{"formula": "Co3CuN", "space_group": "Pm-3m", "property": "orbital make-up of the electronic states", "method": {"name": "r²SCAN, with Löwdin's projections of the states", "program": "our DFT code", "known_error": "In our tests on 61 crystals, our DFT code and VASP agreed within 0.05 eV on a centre and 1 point on a share nine times in ten, but another choice of orbitals often changes a share by 10 to 60% of itself, and typically moves a centre by 0.1 eV, or by 0.3 for an early metal's d and 0.7 for a metal's p."}, "notes": ["Our DFT code projects the states on free atoms' orbitals, made orthogonal by Löwdin's method, and our own script averages over energy, so counts and shares are approximate.", "A shell's centre is the mean energy of the middle 80% of its filled states, over all its element's atoms, and its marks are the means around their 10% and 90% points. Its count includes its share of the bonds, so a formally empty shell has one too.", "What a shell has below the lowest energy that is counted, as in the 2s bands of N, O and F, is left out, so its count can be short.", "Energies are from the Fermi level, and states are counted down to −12 eV. A shell may have gaps between its marks, so its centre is a mean and needn't be a level. Weight in a distant band can pull a mark far out, and the centre too.", "Densities of states are of both spins, and are converged to about 5%, except beside narrow peaks and in dips. Those at the Fermi level are averaged over about 0.1 eV, so beside a steep edge they take in its tail.", "The rest of the states lies in shells that aren't named, such as most elements' outer s, or in no orbital, as between the atoms. Most metals' empty p shells aren't projected on, so their neighbours' counts and shares take in part of that weight.", "The remaining notes are on the crystal's structure and ground state.", "r²SCAN can give a metal moments that are too large, or that the real one lacks, and can choose the wrong order.", "r²SCAN puts the magnetic metals Cr, Fe and Co too low in energy beside many of their compounds, so this crystal's energy above the hull may be too high."], "structure": {"cell": {"a": 3.722}, "sites": [["Co", "3c", 0, 0.5, 0.5], ["Cu", "1a", 0, 0, 0], ["N", "1b", 0.5, 0.5, 0.5]], "relaxed_in": "r²SCAN", "starting_structure": "a calculated one from the Materials Cloud three-dimensional crystals database, as copied in the data set Massive Atomic Diversity"}, "values": {"filled_shells": {"Co 3d": {"electrons_per_atom": 7.7, "centre_eV": -2.82, "lower_mark_eV": -5.5, "upper_mark_eV": -0.9}, "Cu 3d": {"electrons_per_atom": 9.8, "centre_eV": -2.89, "lower_mark_eV": -4.1, "upper_mark_eV": -1.7}, "N 2p": {"electrons_per_atom": 4.4, "centre_eV": -7.29, "lower_mark_eV": -8.9, "upper_mark_eV": -3.1}}, "states_at_the_fermi_level_per_eV_per_atom": 0.34, "mean_states_per_eV_per_atom_in_ranges_from_the_fermi_level": {"−1.5 to 0 eV": 0.75, "−0.3 to 0 eV": 0.29, "0 to 0.3 eV": 0.56, "0 to 1.5 eV": 0.69}, "shares_at_the_fermi_level_percent": {"Co 3d": 83, "N 2p": 5, "Cu 3d": 4, "the rest": 9}, "states_at_the_fermi_level_per_eV_per_atom_of_its_element": {"Co 3d": 0.47, "Cu 3d": 0.067, "N 2p": 0.079}}, "ground_state": {"method": "r²SCAN", "program": "our DFT code", "energy_above_hull_meV_per_atom": 51, "magnetic_order": "ferromagnetic"}, "notes_on_the_results": {"notes": ["Within 1.5 eV of the Fermi level the density of states, per eV and atom and averaged over about 0.1 eV, is highest (1.54) at +0.50 eV. It stays above half of that from +0.28 to +0.62 eV. Within 1.5 eV of the Fermi level it is lowest (0.28) at −0.10 eV."]}, "run_times": {"this_property": ["Our DFT code, r²SCAN single point with density of states (5 atoms, 10×10×10 k-mesh, 18×18×18 k-mesh for the density of states, spin-polarised): 37 s on 4 vCPUs (AMD EPYC)."]}}